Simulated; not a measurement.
{"formula": "Cs2NaInF6", "space_group": "Fm-3m", "property": "Seebeck coefficient against doping and temperature", "of": {"carriers": "electrons"}, "method": {"name": "Boltzmann equation at a constant relaxation time, on r²SCAN's bands with spin–orbit coupling", "program": "The DFT code and BoltzTraP2 26.3.1", "known_error": "In our only tests with gaps over 1 eV in r²SCAN, on three oxides and TiCoSb, whose gaps reach 2.2 eV, it fell short of all 14 measured coefficients, typically by a third."}, "notes": ["BoltzTraP2 interpolated the bands from 33 k-points that symmetry leaves distinct, and misses further points near the edges by about 3 meV.", "Each mass is that of one parabolic band with as many electrons and the same conductivity or Seebeck coefficient.", "While one sign of carrier conducts, the coefficient depends on how the relaxation time changes with energy, and not on its length. The second set of values has scattering in proportion to the density of states, which in doped crystals missed measurements by more, nearly always falling short, and sometimes had the wrong sign.", "The highest power factor is sought among the dopings of 10¹⁷ to 10²¹ per cm³ that give the coefficient the carriers' own sign, and leave the Fermi level within 0.5 eV of the gap.", "Doping only moves the Fermi level in the static crystal's bands, which is crude at 10²¹ per cm³. Phonon drag and polarons are left out, and whether the crystal can be so doped or so heated isn't calculated.", "The remaining notes are on the crystal's structure and ground state.", "The gap of a halide in r²SCAN is typically 25 to 35% too narrow, by our tests."], "caution": "Some of these results are doubtful; see the notes after them.", "structure": {"cell": {"a": 8.885}, "sites": [["Cs", "8c", 0.25, 0.25, 0.25], ["Na", "4a", 0, 0, 0], ["In", "4b", 0.5, 0.5, 0.5], ["F", "24e", 0.2644, 0, 0]], "relaxed_in": "r²SCAN", "starting_structure": "a measured one from the Crystallography Open Database"}, "values": {"net_doping_per_cm3": [1e+18, 1e+19, 1e+20, 1e+21], "seebeck_coefficient_microvolt_per_K": {"300 K": [-421, -229, -78, null], "600 K": [-512, -316, -138, null], "900 K": [-566, -368, -182, null]}, "seebeck_coefficient_with_scattering_by_density_of_states_microvolt_per_K": {"300 K": [-371, -184, -50, null], "600 K": [-461, -266, -97, null], "900 K": [-513, -316, -134, null]}, "conductivity_over_relaxation_time_1e18_per_ohm_m_s": {"300 K": [0.048, 0.48, 4.6, null], "600 K": [0.046, 0.46, 4.5, null], "900 K": [0.044, 0.44, 4.3, null]}, "fermi_level_above_the_conduction_band_bottom_eV": {"300 K": [-0.06, 0.01, 0.13, null], "600 K": [-0.18, -0.05, 0.11, null], "900 K": [-0.32, -0.13, 0.08, null]}, "conductivity_mass_in_electron_masses": {"300 K": [0.58, 0.59, 0.62, null], "600 K": [0.61, 0.61, 0.63, null], "900 K": [0.63, 0.64, 0.66, null]}, "seebeck_mass_in_electron_masses": {"300 K": [0.57, 0.57, 0.58, null], "600 K": [0.58, 0.58, 0.58, null], "900 K": [0.58, 0.58, 0.59, null]}, "highest_power_factor_over_relaxation_time_1e10_W_per_m_K2_s": {"300 K": 3.1, "600 K": 8.5, "900 K": 15}, "doping_at_that_power_factor_per_cm3": {"300 K": 4e+19, "600 K": 1e+20, "900 K": 2e+20}, "seebeck_coefficient_at_that_power_factor_microvolt_per_K": {"300 K": -131, "600 K": -135, "900 K": -142}, "gap_of_these_bands_eV": 6.48}, "ground_state": {"method": "r²SCAN", "program": "dft", "energy_above_hull_meV_per_atom": 0, "magnetic_order": "none"}, "notes_on_the_results": {"notes": ["The bands have a gap of 6.48 eV, against a gap of 6.51 eV without spin–orbit coupling.", "Within 0.3 eV of their bottom, the conduction bands have minima at Γ (one valley).", "A null Seebeck coefficient at one doping is where the Fermi level would lie over 0.5 eV beyond the gap, which wasn't calculated."]}, "run_times": {"this_property": ["r²SCAN+SOC single point with band energies, 2 runs (10 atoms, 4×4×4 k-mesh): 7 s (bands at 16 k-points) and 9 s (bands at 42 k-points) on 16 vCPUs (AMD EPYC).", "r²SCAN+SOC single point with band energies (10 atoms, 4×4×4 k-mesh, bands at 7 k-points): 12 s on 4 vCPUs (AMD EPYC).", "BoltzTraP2, band interpolation and Boltzmann transport (10 atoms, 15 bands, 33 irreducible k-points): 8 s on 4 vCPUs (Intel Xeon).", "BoltzTraP2, band interpolation and search for valleys (10 atoms, 15 bands, 33 irreducible k-points): 3 s on 4 vCPUs (Intel Xeon).", "Together these used 5.8 vCPU-minutes."]}}